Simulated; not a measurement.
{"formula": "Al2SiO5", "space_group": "P-1", "property": "electric field gradients and quadrupole couplings", "method": {"name": "r²SCAN", "program": "dft", "known_error": "In our tests on 74 crystals, 83 quadrupole couplings of various elements lay typically 10% from the measured ones, and within 25% four times in five, though small ones can be far off."}, "notes": ["The gradients are for atoms at rest. Vzz is the tensor's principal value of largest size. A coupling is the size of eQVzz/h, for the isotope's tabulated quadrupole moment Q (Stone, IAEA, INDC(NDS)-0833, 2021). A site's number counts its element's sites in the structure's order.", "The remaining notes are on the crystal's structure and ground state.", "The gap in r²SCAN is typically 20 to 30% too narrow, by our tests."], "caution": "Some of these results are doubtful; see the notes after them.", "values": {"sites": {"Al1": {"Vzz_1e21_V_per_m2": 2.42, "asymmetry": 0.24, "Vzz_axis": "at 85° to its shortest bond (to O)", "isotope": "27Al", "quadrupole_coupling_size_MHz": 8.58, "highest_NQR_line_MHz": 2.54}, "Al2": {"Vzz_1e21_V_per_m2": -1.57, "asymmetry": 0.66, "Vzz_axis": "towards a neighbouring O", "isotope": "27Al", "quadrupole_coupling_size_MHz": 5.58, "highest_NQR_line_MHz": 1.56}, "Al3": {"Vzz_1e21_V_per_m2": -2.24, "asymmetry": 0.41, "Vzz_axis": "towards a neighbouring O", "isotope": "27Al", "quadrupole_coupling_size_MHz": 7.93, "highest_NQR_line_MHz": 2.31}, "Al4": {"Vzz_1e21_V_per_m2": -0.91, "asymmetry": 0.81, "Vzz_axis": "at 14° to its shortest bond (to O)", "isotope": "27Al", "quadrupole_coupling_size_MHz": 3.22, "highest_NQR_line_MHz": 0.878}, "Si1": {"Vzz_1e21_V_per_m2": 0.96, "asymmetry": 0.56}, "Si2": {"Vzz_1e21_V_per_m2": 1.14, "asymmetry": 0.36}, "O1": {"Vzz_1e21_V_per_m2": -6.8, "asymmetry": 0.77, "isotope": "17O", "quadrupole_coupling_size_MHz": 4.21, "highest_NQR_line_MHz": 1.16}, "O2": {"Vzz_1e21_V_per_m2": -6.99, "asymmetry": 0.78, "isotope": "17O", "quadrupole_coupling_size_MHz": 4.33, "highest_NQR_line_MHz": 1.19}, "O3": {"Vzz_1e21_V_per_m2": 3.18, "asymmetry": 0.81, "isotope": "17O", "quadrupole_coupling_size_MHz": 1.97, "highest_NQR_line_MHz": 0.537}, "O4": {"Vzz_1e21_V_per_m2": 7.16, "asymmetry": 0.9, "isotope": "17O", "quadrupole_coupling_size_MHz": 4.43, "highest_NQR_line_MHz": 1.19}, "O5": {"Vzz_1e21_V_per_m2": -7.02, "asymmetry": 0.92, "isotope": "17O", "quadrupole_coupling_size_MHz": 4.34, "highest_NQR_line_MHz": 1.16}, "O6": {"Vzz_1e21_V_per_m2": -7.02, "asymmetry": 0.94, "isotope": "17O", "quadrupole_coupling_size_MHz": 4.35, "highest_NQR_line_MHz": 1.16}, "O7": {"Vzz_1e21_V_per_m2": 3.93, "asymmetry": 0.81, "isotope": "17O", "quadrupole_coupling_size_MHz": 2.43, "highest_NQR_line_MHz": 0.663}, "O8": {"Vzz_1e21_V_per_m2": 7.66, "asymmetry": 0.72, "isotope": "17O", "quadrupole_coupling_size_MHz": 4.74, "highest_NQR_line_MHz": 1.31}, "O9": {"Vzz_1e21_V_per_m2": -6.81, "asymmetry": 1.0, "isotope": "17O", "quadrupole_coupling_size_MHz": 4.21, "highest_NQR_line_MHz": 1.12}, "O10": {"Vzz_1e21_V_per_m2": -6.71, "asymmetry": 0.93, "isotope": "17O", "quadrupole_coupling_size_MHz": 4.16, "highest_NQR_line_MHz": 1.11}}}, "structure": {"cell": {"a": 5.572, "b": 7.126, "c": 7.851, "alpha": 74, "beta": 89.97, "gamma": 78.88}, "sites": [["Al", "2i", 0.042, 0.3246, 0.296], ["Al", "2i", 0.1405, 0.9004, 0.3864], ["Al", "2i", 0.3357, 0.1115, 0.083], ["Al", "2i", 0.4504, 0.7028, 0.6988], ["Si", "2i", 0.2065, 0.7037, 0.065], ["Si", "2i", 0.3106, 0.2912, 0.6684], ["O", "2i", 0.0344, 0.2911, 0.0533], ["O", "2i", 0.0711, 0.2823, 0.5547], ["O", "2i", 0.1392, 0.8785, 0.6307], ["O", "2i", 0.1669, 0.8914, 0.1524], ["O", "2i", 0.2558, 0.4983, 0.2309], ["O", "2i", 0.2555, 0.501, 0.7249], ["O", "2i", 0.3192, 0.1224, 0.3151], ["O", "2i", 0.3711, 0.1094, 0.8532], ["O", "2i", 0.4353, 0.7167, 0.9354], ["O", "2i", 0.4549, 0.7249, 0.4546]], "relaxed_in": "r²SCAN", "starting_structure": "a measured one from the Crystallography Open Database"}, "ground_state": {"method": "r²SCAN", "program": "dft", "energy_above_hull_meV_per_atom": 0, "magnetic_order": "none"}, "notes_on_the_results": {"notes": ["By Löwdin's projections, Al1's p orbital along the axis of Vzz holds 0.40 electrons, and the two across it 0.41 each on average; Al2's p orbital along the axis of Vzz holds 0.41 electrons, and the two across it 0.40 each on average; Al3's p orbital along the axis of Vzz holds 0.42 electrons, and the two across it 0.41 each on average. These counts move charge from anions to cations, so they compare only between sites with like neighbours, and to about 0.03 electron. So small an imbalance says little about the gradient.", "Where the asymmetry is near 1, Vzz's sign and axis say little."]}, "run_times": {"this_property": ["r²SCAN single point with electric field gradients (32 atoms, 140 k-points): 13 s on 16 vCPUs (Intel Xeon).", "r²SCAN single point (32 atoms, 140 k-points): 22 s on 16 vCPUs (Intel Xeon).", "Together these used 9.3 vCPU-minutes."]}}